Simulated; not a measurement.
{"material": "amorphous SiO₂/largely crystalline HfO₂ with an oxide layer of 50% Ac and 50% Tl, at 3.6×10¹⁴ cations/cm²", "family": "thinner and thicker dipole layers between amorphous silica and largely crystalline hafnia", "design": {"dopant": "Ac", "codopant": "Tl", "share": 50, "cations": 4}, "added_cations_1e14_per_cm2": {"Ac": 1.81, "Tl": 1.81}, "method": "Learned potentials made this structure. NEP89 quenched the two films, and PET-MAD relaxed them, and then, with every mass set to 25 u, melted the middle of the stack at 5000 K, held it at 3200 K for 4.5 ps, cooled it to 1400 K in 9 ps and then to 100 K, and relaxed it. r²SCAN at 500 eV (PAW, Γ point, dipole correction) then relaxed it for up to 12 steps, towards 0.12 eV/Å. Atoms tagged 0 stayed where the potentials put them, and those tagged 2 moved as one body. The undoped stacks' and crystalline oxides' values were calculated beforehand in the DFT code, with the same PAW files. A threshold shift is the vacuum step of a blank, which is the same stack with a layer of HfO₂, less this stack's. The blank's layer has as many cations as this one. What HSE06 adds to the blank is taken from a blank with eight. No cell was tested for whether bonds still join the silica to the hafnia.", "check_against_measurements": "At this dose the method failed its check. With La, Al and Y, mean shifts from the blank were 0.165 V off, where predicting no shift gives 0.166, though the three came out in the measured order. From the stack with no layer, which wasn't the check's zero, they were 0.05 V off. The measured values were interpolated or scaled from other doses, and the other elements and quantities are unchecked at this one. No measured shift was compared for Ac. No measured shift was compared for Tl.", "limits": "There is no silicon channel, gate metal or fixed charge, and the layer was put at the interface by hand. The potentials have no explicit long-range electrostatics. PET-MAD's energies favour large dipoles more than r²SCAN's do, so it probably exaggerates differences between layers. The slab's free faces can set its gap. The melt's height is fixed by an assumed volume for each oxide, which the added thickness mostly repeats.", "note": "This is one small glass. Its step scatters from glass to glass by 0.6 to 1.2 V, depending on the layer, so only the mean of many is a prediction. A state's shares are as the DFT code divides it among the atoms, and another division would give other shares.", "zero_of_the_shifts": "The blank only adds HfO₂ to HfO₂, which should shift nothing, yet its vacuum step lies 0.21 ± 0.05 V from that of the stack with no layer, for an unknown cause. So the zero of these shifts is unsure by about that much, and those from the blank were mostly more negative than the measured ones.", "threshold_shift_of_all_cells_V": {"mean": -0.551, "standard_error": 0.073, "cells": 127, "mean_from_the_stack_with_no_layer": -0.332}, "r2SCAN": {"vacuum_step_hafnia_less_silica_eV": -1.137, "slab_gap_eV": 3.628, "highest_filled_state_shares": {"Si": 0.02, "O": 0.95, "Hf": 0.01, "Tl": 0.01, "Ac": 0.01}, "lowest_empty_state_shares": {"Si": 0.01, "O": 0.34, "Hf": 0.25, "Tl": 0.38, "Ac": 0.02}, "threshold_shift_V": -0.576, "largest_force_left_eV_per_angstrom": 0.118, "dopants": {"Ac": {"effective_coordination_number": 6.68, "oxygen_bond_angstrom": 2.593, "share_of_its_oxygens_on_Si": 0.5, "share_of_its_oxygens_on_Hf": 0.75}, "Tl": {"effective_coordination_number": 2.9, "oxygen_bond_angstrom": 2.605, "share_of_its_oxygens_on_Si": 0.43, "share_of_its_oxygens_on_Hf": 0.71}}, "Si_O_Si_bridges": 42, "oxygens_on_one_Si": 12, "O_O_bonds": 0}, "structure_from_the_learned_potentials": {"cell_angstrom": [10.5, 10.5, 28.0], "elements": "Si O Si O O O O Si Si Si O Si Si O O O O O Si O O O Si Si O O Si O O Si Si O Si O O O O O Si O O Si O O O O O Si Si O O O O Si Si O O O O O O Si Si O O O O Si O Si O O O Hf Hf O Hf Hf O Hf Hf O O O O O O O O O Hf Hf Hf O O O O O O O Hf Hf Hf Hf O O O O Hf O O O Hf O O Hf O O O O O Hf O O O O O Hf O O O O Hf O Hf Hf Hf Hf O O O O O Hf Tl O O Tl O O Ac Ac", "tags": "11111001000011011001110101010110000100111000010100101100000111001011101122211121121121111122211112121112121211111212221211212212111211111211122111111111", "positions_angstrom": [[6.443, 6.83, 9.719], [1.054, 1.043, 12.534], [1.862, 4.517, 10.582], [5.32, 2.011, 13.231], [7.736, 1.016, 10.062], [4.228, 0.771, 6.018], [3.615, 0.023, 8.373], [10.216, 6.358, 10.133], [8.544, 1.323, 6.134], [1.654, 8.799, 6.639], [7.317, 7.693, 6.116], [6.32, 3.353, 6.171], [8.101, 4.979, 11.509], [7.731, 3.446, 9.375], [10.498, 6.438, 8.56], [6.753, 5.736, 10.923], [9.227, 5.124, 10.366], [3.289, 8.769, 6.47], [4.272, 9.977, 6.988], [6.658, 8.308, 10.393], [9.968, 2.256, 10.588], [1.037, 8.977, 11.565], [1.027, 1.058, 5.85], [6.147, 3.195, 9.153], [3.034, 5.487, 8.036], [5.552, 2.406, 10.424], [7.544, 6.204, 6.758], [9.522, 7.672, 10.724], [8.376, 9.32, 7.999], [8.38, 2.47, 10.505], [5.313, 2.294, 16.642], [3.107, 3.1, 7.145], [0.102, 6.146, 6.98], [7.594, 2.522, 5.586], [7.888, 10.376, 5.719], [7.954, 3.36, 11.83], [9.104, 5.886, 6.451], [1.35, 9.315, 8.18], [5.161, 1.498, 11.724], [9.746, 10.12, 9.879], [1.075, 5.892, 10.905], [2.081, 4.222, 7.68], [1.308, 1.248, 7.455], [0.946, 4.78, 6.672], [2.177, 1.953, 5.072], [3.636, 1.096, 11.47], [8.712, 1.345, 7.779], [5.79, 8.924, 11.657], [7.343, 9.203, 6.719], [6.665, 4.953, 6.178], [4.02, 1.456, 16.09], [1.139, 9.95, 5.592], [6.252, 8.362, 13.11], [4.099, 5.509, 9.244], [8.544, 0.18, 8.903], [5.803, 9.532, 7.11], [6.145, 2.661, 7.649], [0.892, 7.412, 6.33], [7.179, 6.339, 8.337], [8.604, 5.762, 12.79], [1.461, 3.84, 9.14], [0.926, 1.86, 11.154], [2.012, 0.276, 8.567], [4.918, 3.121, 5.334], [3.407, 4.979, 10.614], [10.025, 1.533, 5.49], [1.653, 0.894, 10.014], [9.976, 9.174, 11.189], [5.294, 4.516, 8.944], [3.613, 2.255, 5.845], [4.839, 6.918, 9.409], [4.173, 8.745, 11.553], [1.962, 9.41, 21.079], [8.968, 7.739, 22.21], [0.229, 5.302, 20.601], [0.252, 6.033, 18.546], [8.942, 2.3, 19.898], [7.133, 5.078, 16.925], [8.978, 4.313, 21.107], [3.641, 5.424, 16.855], [5.588, 7.792, 18.422], [7.219, 6.494, 22.338], [5.457, 1.637, 18.143], [7.195, 0.856, 19.789], [5.466, 1.347, 21.784], [8.976, 1.111, 18.04], [7.427, 8.786, 18.453], [2.063, 9.635, 17.32], [5.275, 3.915, 16.716], [3.099, 10.182, 13.972], [3.709, 0.012, 21.617], [7.21, 0.011, 21.628], [5.466, 7.748, 22.203], [6.023, 0.055, 11.789], [3.738, 3.372, 19.597], [0.317, 2.264, 16.502], [3.752, 8.623, 18.843], [3.721, 8.934, 22.92], [7.918, 9.892, 15.752], [8.969, 1.343, 21.8], [1.893, 7.77, 18.355], [0.423, 0.482, 17.576], [9.418, 9.618, 14.482], [3.729, 5.306, 20.6], [3.584, 5.942, 18.697], [1.968, 1.347, 21.782], [7.157, 6.136, 18.728], [1.957, 6.84, 20.403], [7.238, 0.225, 17.588], [3.779, 0.822, 19.83], [8.565, 6.682, 16.631], [10.489, 8.771, 18.273], [1.979, 2.394, 19.996], [5.479, 4.32, 21.097], [6.643, 1.624, 16.023], [0.208, 0.009, 21.627], [5.459, 6.839, 20.397], [3.718, 6.492, 22.34], [10.023, 7.79, 14.525], [0.214, 8.929, 22.928], [2.354, 6.941, 16.614], [3.692, 0.076, 17.949], [7.208, 8.932, 22.928], [0.003, 4.863, 15.221], [1.978, 4.317, 21.098], [0.219, 6.488, 22.346], [7.215, 3.4, 19.549], [7.234, 5.304, 20.599], [0.244, 3.423, 19.339], [5.388, 9.654, 17.167], [8.722, 4.031, 17.362], [5.468, 9.412, 21.068], [2.68, 9.988, 12.061], [0.345, 0.023, 15.452], [0.211, 4.138, 17.076], [9.017, 7.438, 18.406], [5.49, 2.443, 20.094], [1.965, 7.742, 22.208], [2.293, 4.064, 16.506], [5.421, 6.617, 16.811], [0.257, 0.896, 19.796], [8.972, 6.836, 20.402], [8.962, 9.406, 21.082], [9.062, 6.033, 14.682], [5.408, 6.001, 13.5], [2.113, 1.511, 18.125], [9.174, 9.733, 12.5], [1.933, 7.319, 14.109], [7.244, 5.201, 14.988], [1.617, 3.293, 11.605], [1.947, 1.853, 14.722], [5.585, 10.382, 14.459]]}, "structure_after_r2SCAN": {"cell_angstrom": [10.5, 10.5, 28.0], "elements": "Si O Si O O O O Si Si Si O Si Si O O O O O Si O O O Si Si O O Si O O Si Si O Si O O O O O Si O O Si O O O O O Si Si O O O O Si Si O O O O O O Si Si O O O O Si O Si O O O Hf Hf O Hf Hf O Hf Hf O O O O O O O O O Hf Hf Hf O O O O O O O Hf Hf Hf Hf O O O O Hf O O O Hf O O Hf O O O O O Hf O O O O O Hf O O O O Hf O Hf Hf Hf Hf O O O O O Hf Tl O O Tl O O Ac Ac", "tags": "11111001000011011001110101010110000100111000010100101100000111001011101122211121121121111122211112121112121211111212221211212212111211111211122111111111", "positions_angstrom": [[6.439, 6.827, 9.703], [0.991, 0.999, 12.505], [1.834, 4.507, 10.583], [5.331, 1.966, 13.244], [7.722, 1.004, 10.058], [4.228, 0.771, 6.018], [3.615, 0.023, 8.373], [10.192, 6.341, 10.124], [8.544, 1.323, 6.134], [1.654, 8.799, 6.639], [7.317, 7.693, 6.116], [6.32, 3.353, 6.171], [8.101, 4.971, 11.478], [7.712, 3.433, 9.359], [10.498, 6.438, 8.56], [6.749, 5.746, 10.919], [9.202, 5.1, 10.31], [3.289, 8.769, 6.47], [4.272, 9.977, 6.988], [6.643, 8.332, 10.303], [9.948, 2.258, 10.569], [0.996, 8.933, 11.55], [1.027, 1.058, 5.85], [6.128, 3.184, 9.157], [3.034, 5.487, 8.036], [5.545, 2.392, 10.429], [7.544, 6.204, 6.758], [9.471, 7.65, 10.686], [8.376, 9.32, 7.999], [8.358, 2.463, 10.493], [5.357, 2.079, 16.594], [3.107, 3.1, 7.145], [0.102, 6.146, 6.98], [7.594, 2.522, 5.586], [7.888, 10.376, 5.719], [7.933, 3.356, 11.811], [9.104, 5.886, 6.451], [1.35, 9.315, 8.18], [5.125, 1.494, 11.732], [9.737, 10.116, 9.885], [1.036, 5.873, 10.918], [2.081, 4.222, 7.68], [1.308, 1.248, 7.455], [0.946, 4.78, 6.672], [2.177, 1.953, 5.072], [3.578, 1.173, 11.495], [8.712, 1.345, 7.779], [5.686, 8.908, 11.52], [7.343, 9.203, 6.719], [6.665, 4.953, 6.178], [4.076, 1.234, 16.029], [1.139, 9.95, 5.592], [6.063, 8.246, 12.953], [4.085, 5.499, 9.253], [8.544, 0.18, 8.903], [5.803, 9.532, 7.11], [6.145, 2.661, 7.649], [0.892, 7.412, 6.33], [7.179, 6.339, 8.337], [8.652, 5.748, 12.739], [1.457, 3.835, 9.133], [0.894, 1.852, 11.15], [2.012, 0.276, 8.567], [4.918, 3.121, 5.334], [3.38, 4.979, 10.619], [10.025, 1.533, 5.49], [1.634, 0.878, 10.014], [9.938, 9.137, 11.175], [5.272, 4.499, 8.952], [3.613, 2.255, 5.845], [4.835, 6.898, 9.403], [4.084, 8.78, 11.29], [1.996, 9.155, 21.013], [9.002, 7.483, 22.143], [0.263, 5.047, 20.535], [0.285, 5.772, 18.48], [8.98, 2.041, 19.838], [7.157, 4.87, 16.825], [9.012, 4.057, 21.04], [3.67, 5.217, 16.772], [5.646, 7.57, 18.361], [7.253, 6.238, 22.271], [5.484, 1.423, 18.089], [7.221, 0.604, 19.73], [5.501, 1.091, 21.717], [9.021, 0.871, 18.001], [7.486, 8.556, 18.403], [2.09, 9.4, 17.289], [5.31, 3.701, 16.653], [3.112, 10.044, 13.845], [3.744, -0.244, 21.55], [7.245, -0.245, 21.562], [5.5, 7.492, 22.136], [5.947, 0.024, 11.736], [3.775, 3.116, 19.552], [0.334, 2.084, 16.494], [3.8, 8.371, 18.77], [3.755, 8.678, 22.853], [7.979, 9.685, 15.709], [9.003, 1.087, 21.733], [1.936, 7.536, 18.292], [0.473, 0.287, 17.506], [9.487, 9.482, 14.458], [3.763, 5.05, 20.533], [3.573, 5.658, 18.624], [2.002, 1.091, 21.715], [7.187, 5.895, 18.66], [1.992, 6.584, 20.336], [7.283, -0.0, 17.528], [3.818, 0.558, 19.766], [8.598, 6.484, 16.567], [10.525, 8.52, 18.231], [2.014, 2.142, 19.934], [5.513, 4.064, 21.03], [6.704, 1.437, 15.988], [0.242, -0.247, 21.56], [5.494, 6.583, 20.331], [3.753, 6.236, 22.274], [10.088, 7.655, 14.513], [0.248, 8.673, 22.862], [2.391, 6.735, 16.541], [3.729, -0.161, 17.873], [7.242, 8.676, 22.862], [0.02, 4.635, 15.152], [2.012, 4.061, 21.032], [0.253, 6.232, 22.28], [7.255, 3.144, 19.498], [7.268, 5.048, 20.533], [0.275, 3.177, 19.281], [5.448, 9.425, 17.13], [8.738, 3.834, 17.297], [5.502, 9.156, 21.001], [2.643, 9.989, 11.953], [0.427, -0.141, 15.409], [0.216, 3.956, 17.032], [9.057, 7.204, 18.353], [5.527, 2.19, 20.041], [1.999, 7.487, 22.142], [2.327, 3.862, 16.399], [5.451, 6.401, 16.757], [0.306, 0.65, 19.742], [9.006, 6.58, 20.335], [8.996, 9.151, 21.016], [9.138, 5.877, 14.64], [5.437, 5.886, 13.447], [2.167, 1.29, 18.053], [9.126, 9.647, 12.496], [2.031, 7.332, 14.04], [7.301, 5.035, 14.899], [1.584, 3.284, 11.602], [1.986, 1.815, 14.69], [5.622, 10.258, 14.387]]}, "run_times": ["melt and quench of 2 cells with the learned potential PET-MAD, 64 runs (152 atoms): 2,760 to 8,044 s each on 4 vCPUs (AMD EPYC).", "r²SCAN relaxation, 127 runs (152 atoms): 263 to 1,882 s each on 16 vCPUs (AMD EPYC, Intel Xeon).", "HSE06 single point, 4 runs (152 atoms): 665 to 1,235 s each on 16 vCPUs (AMD EPYC, Intel Xeon)."]}